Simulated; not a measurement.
{"material": "Mo₀.₅W₀.₅Te₂ on PtSeS", "family": "stacked monolayers of transition-metal dichalcogenides", "design": {"first": "PtSeS", "second": "Mo0.5W0.5Te2"}, "what": "The band offsets of one monolayer on another. The barrier for an electron is the second sheet's conduction edge less the first's, and for a hole the first's valence edge less the second's. Where a sheet's two faces are of different elements, the one named last faces the other sheet. A polar sheet's free structure may be given either way up. No sheet's stability was tested. Structures are Cartesian, in Å.", "method": "Each free sheet is relaxed in r²SCAN+rVV10 within its structure type, after a rough relaxation in PBEsol. Its band edges against the vacuum are HSE06's, with r²SCAN's shift by spin–orbit coupling. A slightly strained common cell, relaxed in r²SCAN+rVV10, adds the dipole that joining makes. It stands for a twisted or incommensurate stack, on which the spacing and binding depend. The sheets' mixing of states and screening of each other are left out, as are excitons, and an alloy is one ordered cell. All is in VASP, without spin polarisation.", "check_against_measurements": {"summary": "Five measured barriers for electrons, all between dichalcogenides of Mo, W or Pt, were missed by 0.07 eV on average, and the difference between two that share a sheet by 0.13 eV, against 0.29 for predicting no change. Three are differences of excitons' energies that neglect their binding, so are probably too small (Baranowski 2017, Catanzaro 2023, Zhao 2024), one is converted from a valence offset (Li 2021, with Goryca 2019's gaps), and the only one from tunnelling spectra was missed by 0.26 eV (Zhang 2025). No polar sheet, no sheet of Zr, Hf or Pd, and no gap or binding energy was checked.", "properties": {"barrier for electrons": {"bar": "missed, with only five measured junctions and four independent changes, where it asks for six of each (their error in a change was 0.13 eV, against 0.29 for predicting none)", "least_change_taken_as_resolved": "0.3 eV"}}, "failed": {"barrier for holes": "an error in a change of 1.12 eV, against a bar of 0.35 and 1.07 for predicting no change, mostly through three doubtful measurements among nine"}}, "warnings": ["The telluride alloy is in its prismatic form. Grown crystals with over about 8% of W are distorted semimetals instead (Rhodes et al., arXiv:1610.02480)."], "first": {"name": "PtSeS", "formula": "PtSeS", "structure_type": "octahedra, like CdI₂", "edges_against_the_facing_vacuum_eV": {"r2SCAN": {"valence": -6.623, "conduction": -4.838}, "HSE06": {"valence": -6.923, "conduction": -4.655}, "HSE06_with_spin_orbit_shift": {"valence": -6.786, "conduction": -4.675}}, "edges_in_this_cell's_zone": ["Γ", "0.45 Å⁻¹ from Γ"], "gap_eV": 2.111, "least_direct_gap_eV": 2.29, "vacuum_rise_from_far_to_facing_side_eV": 0.744, "before_relaxing": {"symbols": ["S", "Pt", "Se"], "cell": [[3.4463, 0.0, 0.0], [-1.72315, 2.984583, 0.0], [0.0, 0.0, 16.970596]], "positions": [[-0.0, 1.989722, 7.0], [0.0, 0.0, 8.359818], [1.72315, 0.994861, 9.970596]]}, "relaxed": {"symbols": ["S", "Pt", "Se"], "cell": [[3.606292, 0.0, 0.0], [-1.803146, 3.12314, 0.0], [0.0, 0.0, 16.576884]], "positions": [[-0.0, 2.082093, 7.0], [-0.0, 0.0, 8.224162], [1.803146, 1.041047, 9.576884]]}}, "second": {"name": "Mo0.5W0.5Te2", "formula": "MoWTe4", "structure_type": "trigonal prisms, with the metals ordered in a 2×2 cell", "edges_against_the_facing_vacuum_eV": {"r2SCAN": {"valence": -4.936, "conduction": -3.776}, "HSE06": {"valence": -5.115, "conduction": -3.632}, "HSE06_with_spin_orbit_shift": {"valence": -4.917, "conduction": -3.631}}, "edges_in_this_cell's_zone": ["K", "K"], "gap_eV": 1.286, "least_direct_gap_eV": 1.286, "vacuum_rise_from_far_to_facing_side_eV": 0.0, "before_relaxing": {"symbols": ["Te", "Mo", "Te", "Te", "Mo", "Te", "Te", "W", "Te", "Te", "W", "Te"], "cell": [[7.1788, 0.0, 0.0], [-3.5894, 6.217023, 0.0], [0.0, 0.0, 17.58497]], "positions": [[0.0, 2.072341, 7.0], [0.0, 0.0, 8.792485], [0.0, 2.072341, 10.58497], [-1.7947, 5.180853, 7.0], [-1.7947, 3.108512, 8.792485], [-1.7947, 5.180853, 10.58497], [3.5894, 2.072341, 7.0], [3.5894, 0.0, 8.792485], [3.5894, 2.072341, 10.58497], [1.7947, 5.180853, 7.0], [1.7947, 3.108512, 8.792485], [1.7947, 5.180853, 10.58497]]}, "relaxed": {"symbols": ["Te", "Mo", "Te", "Te", "Mo", "Te", "Te", "W", "Te", "Te", "W", "Te"], "cell": [[7.086138, -5.8e-05, 0.0], [-3.543119, 6.136863, 0.0], [0.0, 0.0, 17.595592]], "positions": [[-0.000896, 2.045103, 7.0], [0.002971, 0.001715, 8.797796], [-0.000896, 2.045103, 10.595592], [-1.772456, 5.113535, 7.0], [-1.768588, 3.070147, 8.797796], [-1.772456, 5.113535, 10.595592], [3.544124, 2.046201, 7.002349], [-0.003405, 6.134897, 8.797796], [3.544124, 2.046201, 10.593243], [1.772564, 5.114632, 7.002349], [1.768154, 3.066465, 8.797796], [1.772564, 5.114632, 10.593243]]}}, "alignment": "type II, with electrons in PtSeS and holes in Mo₀.₅W₀.₅Te₂, 0.46 eV apart", "barriers_from_first_into_second_eV": {"electron": 0.821, "hole": -1.646}, "stack": {"principal_strains": [[-0.0276, -0.0276], [0.0301, 0.0301]], "spacing_A": 3.568, "rigid_binding_meV_per_A2": 16.1, "rise_of_second_sheet_by_the_dipole_eV": -0.223, "before_relaxing": {"symbols": ["S", "Pt", "Se", "S", "Pt", "Se", "S", "Pt", "Se", "S", "Pt", "Se", "S", "Pt", "Se", "S", "Pt", "Se", "S", "Pt", "Se", "S", "Pt", "Se", "S", "Pt", "Se", "S", "Pt", "Se", "S", "Pt", "Se", "S", "Pt", "Se", "S", "Pt", "Se", "Te", "Mo", "Te", "Te", "Mo", "Te", "Te", "W", "Te", "Te", "W", "Te", "Te", "Mo", "Te", "Te", "Mo", "Te", "Te", "W", "Te", "Te", "W", "Te", "Te", "Mo", "Te", "Te", "Mo", "Te", "Te", "W", "Te", "Te", "W", "Te"], "cell": [[12.643339, 0.0, 0.0], [-6.321668, 10.949551, 0.0], [0.0, 0.0, 23.664476]], "positions": [[-1.458846, 8.703489, 9.576884], [-2.917692, 10.107278, 8.352722], [-3.403975, 8.141973, 7.0], [1.94513, 7.861216, 9.576884], [0.486283, 9.265004, 8.352722], [1e-06, 7.2997, 7.0], [5.349106, 7.018943, 9.576884], [3.890259, 8.422731, 8.352722], [3.403977, 6.457427, 7.0], [8.753082, 6.17667, 9.576884], [7.294235, 7.580458, 8.352722], [6.807953, 5.615154, 7.0], [-0.486282, 5.334397, 9.576884], [-1.945128, 6.738185, 8.352722], [-2.431411, 4.772881, 7.0], [2.917694, 4.492124, 9.576884], [1.458848, 5.895912, 8.352722], [0.972565, 3.930608, 7.0], [6.32167, 3.64985, 9.576884], [4.862823, 5.053639, 8.352722], [4.376541, 3.088335, 7.0], [9.725646, 2.807577, 9.576884], [8.266799, 4.211366, 8.352722], [7.780517, 2.246061, 7.0], [0.486282, 1.965304, 9.576884], [-0.972564, 3.369093, 8.352722], [11.184493, 1.403788, 7.0], [3.890258, 1.123031, 9.576884], [2.431412, 2.526819, 8.352722], [1.945129, 0.561515, 7.0], [7.294234, 0.280758, 9.576884], [5.835388, 1.684546, 8.352722], [-0.972563, 10.668793, 7.0], [4.376542, 10.388035, 9.576884], [9.239363, 0.842273, 8.352722], [2.431413, 9.82652, 7.0], [-4.862822, 9.545762, 9.576884], [0.0, 0.0, 8.352722], [5.835389, 8.984246, 7.0], [5.579105, 1.994926, 16.664476], [6.628136, 3.81985, 14.86668], [5.579105, 1.994926, 13.068884], [-0.742564, 9.294625, 16.664476], [6.628135, 0.17, 14.86668], [-0.742564, 9.294625, 13.068884], [2.415949, 3.81985, 16.662127], [-2.846843, 9.294626, 14.86668], [2.415949, 3.81985, 13.071233], [2.415949, 0.17, 16.662127], [3.474827, 1.994925, 14.86668], [2.415949, 0.17, 13.071233], [-0.742565, 5.644776, 16.664476], [0.306467, 7.469701, 14.86668], [-0.742565, 5.644776, 13.068884], [-0.742565, 1.994925, 16.664476], [0.306466, 3.81985, 14.86668], [-0.742565, 1.994925, 13.068884], [8.737619, 7.469701, 16.662127], [9.796496, 1.994925, 14.86668], [8.737619, 7.469701, 13.071233], [8.737619, 3.81985, 16.662127], [-2.846843, 5.644776, 14.86668], [8.737619, 3.81985, 13.071233], [5.579105, 9.294626, 16.664476], [12.949806, 0.17, 14.86668], [5.579105, 9.294626, 13.068884], [5.579105, 5.644775, 16.664476], [6.628136, 7.469701, 14.86668], [5.579105, 5.644775, 13.068884], [8.737618, 0.17, 16.662127], [3.474826, 5.644775, 14.86668], [8.737618, 0.17, 13.071233], [2.41595, 7.469701, 16.662127], [3.474827, 9.294626, 14.86668], [2.41595, 7.469701, 13.071233]]}, "relaxed": {"symbols": ["S", "Pt", "Se", "S", "Pt", "Se", "S", "Pt", "Se", "S", "Pt", "Se", "S", "Pt", "Se", "S", "Pt", "Se", "S", "Pt", "Se", "S", "Pt", "Se", "S", "Pt", "Se", "S", "Pt", "Se", "S", "Pt", "Se", "S", "Pt", "Se", "S", "Pt", "Se", "Te", "Mo", "Te", "Te", "Mo", "Te", "Te", "W", "Te", "Te", "W", "Te", "Te", "Mo", "Te", "Te", "Mo", "Te", "Te", "W", "Te", "Te", "W", "Te", "Te", "Mo", "Te", "Te", "Mo", "Te", "Te", "W", "Te", "Te", "W", "Te"], "cell": [[12.643339, 0.0, 0.0], [-6.321668, 10.949551, 0.0], [0.0, 0.0, 23.782249]], "positions": [[-1.462553, 8.700647, 9.689292], [-2.918023, 10.108142, 8.421823], [-3.404924, 8.142885, 7.002552], [1.9407, 7.864109, 9.68474], [0.48534, 9.26583, 8.417017], [-0.000968, 7.30033, 7.000188], [5.347878, 7.021779, 9.695216], [3.890907, 8.422775, 8.420328], [3.406234, 6.458124, 7.000723], [8.753783, 6.169024, 9.693792], [7.294915, 7.580313, 8.423103], [6.810428, 5.615502, 7.001028], [-0.485095, 5.330978, 9.682374], [-1.946147, 6.738323, 8.416683], [-2.431726, 4.770685, 7.000333], [2.923581, 4.498371, 9.687709], [1.459117, 5.895872, 8.414237], [0.97305, 3.929219, 7.001246], [6.323887, 3.650688, 9.697319], [4.86494, 5.054684, 8.419077], [4.377799, 3.089585, 7.00036], [9.727143, 2.80429, 9.695357], [8.267119, 4.210025, 8.42003], [7.78005, 2.245189, 7.0], [0.491569, 1.966673, 9.693144], [-0.973259, 3.367663, 8.41832], [11.183393, 1.401237, 7.002042], [3.892124, 1.124251, 9.696996], [2.432313, 2.527227, 8.420593], [1.944645, 0.562343, 7.003062], [7.288239, 0.282093, 9.695499], [5.834692, 1.68536, 8.420739], [-0.974549, 10.671018, 7.000606], [4.373446, 10.389797, 9.69664], [9.238444, 0.841392, 8.421822], [2.430624, 9.826904, 7.001393], [-4.862094, 9.54423, 9.698016], [4.8e-05, -0.000505, 8.423147], [5.836263, 8.983913, 7.003515], [5.576437, 1.99477, 16.781329], [6.625893, 3.818969, 15.022123], [5.577852, 1.994564, 13.254567], [-0.745238, 9.294856, 16.7816], [6.628727, 0.171452, 15.022291], [-0.73915, 9.30028, 13.262676], [2.418213, 3.819427, 16.778085], [-2.845091, 9.296064, 15.019181], [2.415271, 3.814741, 13.267324], [2.418075, 0.16966, 16.777134], [3.47639, 1.992913, 15.020294], [2.418328, 0.171318, 13.258617], [-0.745229, 5.644823, 16.782249], [0.305904, 7.47105, 15.023803], [-0.748134, 5.648205, 13.269136], [-0.74518, 1.994569, 16.781051], [0.303216, 3.818771, 15.022876], [-0.751904, 1.99548, 13.258716], [-3.90346, 7.470252, 16.777356], [9.796093, 1.995842, 15.020628], [-3.902502, 7.473754, 13.261608], [8.739932, 3.820046, 16.777803], [-2.847616, 5.646247, 15.021425], [8.736285, 3.822123, 13.260208], [5.576753, 9.294742, 16.780539], [0.304754, 0.169659, 15.019026], [5.577975, 9.292292, 13.25554], [5.576729, 5.644901, 16.781376], [6.626185, 7.469319, 15.019792], [5.577779, 5.639011, 13.256885], [8.740469, 0.169837, 16.777779], [3.477753, 5.642518, 15.021878], [8.74211, 0.17068, 13.259648], [2.418863, 7.46977, 16.778359], [3.477983, 9.295434, 15.01983], [2.42302, 7.465422, 13.270221]]}}, "run_times": ["r²SCAN+rVV10 relaxation of a free sheet in VASP, on 9×9 k-points (3 atoms): 334 s on 16 vCPUs (Intel Xeon).", "r²SCAN and HSE06 bands of a free sheet in VASP, on 18×18 k-points (3 atoms): 274 s on 16 vCPUs (AMD EPYC).", "r²SCAN bands of a free sheet with spin–orbit coupling in VASP, on 36×36 k-points (3 atoms): 374 s on 16 vCPUs (Intel Xeon).", "r²SCAN+rVV10 relaxation of a free sheet in VASP, on 5×5 k-points (12 atoms): 1,898 s on 16 vCPUs (Intel Xeon).", "r²SCAN and HSE06 bands of a free sheet in VASP, on 6×6 k-points (12 atoms): 557 s on 60 vCPUs (Intel Xeon).", "r²SCAN bands of a free sheet with spin–orbit coupling in VASP, on 6×6 k-points (12 atoms): 683 s on 60 vCPUs (Intel Xeon).", "r²SCAN+rVV10 search for the stack's spacing in VASP, on 2×2 k-points (75 atoms): 2,174 s on 60 vCPUs (AMD EPYC).", "r²SCAN+rVV10 relaxation of the stack in VASP, on 2×2 k-points (75 atoms): 2,570 s on 60 vCPUs (AMD EPYC).", "r²SCAN+rVV10 energy and dipole of the stack in VASP, on 2×2 k-points (75 atoms): 500 s on 60 vCPUs (Intel Xeon).", "r²SCAN+rVV10 energy and dipole of the stack's lower sheet in VASP, on 2×2 k-points (39 atoms): 347 s on 60 vCPUs (AMD EPYC).", "r²SCAN+rVV10 energy and dipole of the stack's upper sheet in VASP, on 2×2 k-points (36 atoms): 502 s on 60 vCPUs (AMD EPYC)."]}